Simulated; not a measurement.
{"property": "adsorption energy", "adsorbate": "pyridine", "adsorbate_name": "pyridine", "adsorbate_formula": "C5H5N", "surface": "bare Cu(111)", "series": ["Adsorption of aromatic rings on bare Cu(111), changing the ring", "Adsorption of pyridine on the close-packed faces of bare metals, changing the metal", "Adsorption of pyridine on bare Cu, changing the face", "Adsorption of pyridine on the metals, nitrides and oxides that meet in selective deposition, changing the surface"], "definition": "The energy of the slab with one adsorbate, less those of the relaxed clean slab and the free adsorbate, so that a negative one means binding. It has no zero-point, thermal or spin–orbit term.", "method": "Plane-wave PAW DFT, with a dipole correction and Gaussian smearing of 0.2 eV, extrapolated to none. r²SCAN+rVV10 relaxed the slabs at a cutoff of 570 eV with a shifted 2×2 mesh, and their energies are single points with a shifted 4×4 mesh. rev-vdW-DF2 and vdW-DF2 each relaxed the lowest structure and its references again, with no search of its own (so a looser form may be lower in it) and with the slab scaled to its own lattice, at 510 eV (570 for vdW-DF2). The free adsorbate is in a box, at Γ with 0.01 eV of smearing, relaxed from a conformer that the learned potential OrbMol chose. The DFT code's cutoffs are the middle of a smooth edge, and its single points have its search for lower electronic states. The slab's runs have no spin.", "slab": "The slab was cut from the bulk crystal, with 4 atomic layers. The lowest 2 are held at the bulk's places. Its cell has 64 Cu, and one adsorbate on one side, which is 1.14 per nm².", "search": "The learned potential PET-MAD with D3 and another learned potential proposed poses from 240 starts and 62 further moves. DFT took a few steps in 10 trials, and went on to relax 3. The search was for the whole molecule, and didn't look for its reactions, whose products may lie much lower. Starts were put in contact, so a barrier may lie between the gas and a structure here.", "known_errors": "Against 16 measured energies of NH₃ and small organic molecules on Cu, Ag, Au and Pt, r²SCAN+rVV10 failed our check. It missed them by 0.22 eV on average (31% of their mean), always binding too strongly, and changes between like cases by 0.22 eV (42%). The other methods' errors in the energies were 11% in rev-vdW-DF2, 34% in vdW-DF2 and 55% in RPBE (4 cases). Against the RPA on its own structures, on Cu, Ru, Mo and TiN, r²SCAN+rVV10 bound molecules more strongly by 0.42 eV on average (44%, in 38 cases), and atoms and radicals by 0.45 eV (12%, in 17). rev-vdW-DF2 did so by 21% and 13%. In 70 random cases, two searches that were at least as thorough as this one differed by over 0.05 eV in five (by up to 1.2 eV, or about 50%), and in a sixth only one of them found a minimum with the molecule whole. So a lower structure is missed in a few per cent or more. In 25 cases, 1.3 to 2 times the area moved the energy by 0.02 eV on average (1%), and 0.19 at most. On ten metallic faces two more held layers moved CO's and O's energies by 0.06 eV on average (2%), and by 0.13 at most.", "adsorption_energy_eV": {"r²SCAN+rVV10": -0.98, "rev-vdW-DF2": -0.8, "vdW-DF2": -0.59}, "agreement": "The 3 functionals agree on the sign. They span 0.39 eV, or 40% of r²SCAN+rVV10's value.", "log10_of_the_desorption_rate_per_s": {"about": "Only an estimate, which takes the binding energy for the barrier. Its prefactor of 1e16 per second is assumed, and could be off by two or three powers of ten. Each 0.1 eV of error in the energy is about another, and r²SCAN+rVV10 mostly binds too strongly, so the true rate is probably higher, and may lie outside the range. A reaction may come first.", "150 °C": {"r²SCAN+rVV10": 4, "range_over_the_functionals": [4, 9]}, "300 °C": {"r²SCAN+rVV10": 7, "range_over_the_functionals": [7, 11]}}, "in_r²SCAN+rVV10": {"geometry": {"about": "A bond here is a distance within 0.4 Å of the sum of two covalent radii, or 0.3 Å with H.", "binding": "Its N is bonded to 1 Cu of the surface.", "bonds_to_the_surface": {"adsorbate N (which had bonds to 2 C) to surface Cu": {"ang": [2.06], "bond_index_ICOBI": [0.2]}}, "height_of_its_lowest_N_over_the_outermost_Cu_ang": 2.24, "angles_free_and_adsorbed_deg": {"at its bonded N": [[117.1], [117.9]]}, "largest_move_in_the_slab_but_for_H_ang": {"Cu": 0.18}, "shortest_distance_to_its_periodic_images_ang": 6.53}, "parts_of_the_energy_eV": {"straining_the_slab": 0.09, "straining_the_adsorbate": 0.02, "joining_the_two_in_those_shapes": -1.09}, "rVV10's_term_within_the_whole_eV": -0.34, "bader_charges_e": {"net_on_the_adsorbate's_atoms": 0.04, "at_its_closest_bonds_before_and_after": {"adsorbate N (which had bonds to 2 C)": [-1.24, -1.29], "surface Cu": [-0.03, 0.18]}}, "dipole_of_the_free_adsorbate_debye": 2.27, "work_function_clean_and_covered_eV": [4.93, 3.25], "d_band_centre_of_the_clean_site_from_the_fermi_level_eV": {"Cu": -2.6}, "structure": {"about": "In Å, from the slab's nearest atom, with z along the outward normal.", "cell_ang": [[10.07, 0.0, 0.0], [-5.035, 8.721, 0.0], [0.0, 0.0, 27.0]], "adsorbate": ["C -0.02 0.01 4.84", "C -0.08 -1.18 4.14", "C -0.07 -1.14 2.75", "N 0.00 0.00 2.06", "C 0.06 1.15 2.75", "C 0.05 1.20 4.13", "H -0.02 0.01 5.93", "H -0.13 -2.14 4.64", "H -0.12 -2.05 2.16", "H 0.11 2.06 2.15", "H 0.10 2.16 4.63"], "nearest_atoms_of_the_slab": ["Cu 0.00 0.00 0.00", "Cu 1.27 2.21 -0.22", "Cu -1.28 -2.20 -0.21", "Cu -1.27 2.21 -0.21", "Cu 1.28 -2.20 -0.21", "Cu 0.00 4.37 -0.18", "Cu 0.00 -4.36 -0.18", "Cu -2.54 0.00 -0.19", "Cu 2.54 0.00 -0.19", "Cu 2.52 4.36 -0.17"]}}, "as_the_other_functionals_relaxed_it": {"rev-vdW-DF2": {"lattice_longer_by_percent": 1.3, "bond_from_its_N_to_Cu_ang": 2.08}, "vdW-DF2": {"lattice_longer_by_percent": 5.4, "bond_from_its_N_to_Cu_ang": 2.2}}, "orbital_levels_from_the_vacuum_eV": {"about": "An empty level within 1.2 eV of the vacuum is left out.", "r²SCAN+rVV10": {"free_adsorbate": {"highest_filled": -6.22, "lowest_empty": -1.66}}}, "runs_below": "They are those on the slab with its adsorbate, and any that ran out of memory. The references' had like inputs, and are left out with their warnings. The first steps were stopped after six on purpose, which the DFT code can call a failure.", "run_times": ["relaxations with a learned potential, and not DFT (75 atoms): 58 s on one shared H100.", "search for poses with the learned potential PET-MAD-S 1.6.0 and D3 (75 atoms): 1,501 s on 16 vCPUs (AMD EPYC).", "r²SCAN+rVV10 first steps from several poses in the DFT code, 3 runs (75 atoms): 316 to 940 s each on 8 vCPUs (AMD EPYC, Intel Xeon).", "r²SCAN+rVV10 relaxation, 3 runs (75 atoms): 61 to 573 s each on 8 vCPUs (AMD EPYC).", "r²SCAN+rVV10 single point (75 atoms): 479 s on 16 vCPUs (AMD EPYC).", "rev-vdW-DF2 relaxation (75 atoms): 331 s on 8 vCPUs (AMD EPYC).", "rev-vdW-DF2 single point (75 atoms): 67 s on 16 vCPUs (AMD EPYC).", "vdW-DF2 relaxation (75 atoms): 550 s on 8 vCPUs (AMD EPYC).", "vdW-DF2 single point (75 atoms): 82 s on 16 vCPUs (AMD EPYC)."]}